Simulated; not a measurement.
{"formula": "KTl(BH4)2", "space_group": "R-3m", "property": "relaxed structure and formation energy", "method": {"name": "r²SCAN", "program": "our DFT code", "known_error": "On compounds other than oxides and halides in our tests, it missed measured formation enthalpies by 0.06 eV per atom and volumes by 1.6% on average. Its competing phases and elements may have used any of our builds. Put on one zero, their energies agreed within 0.13 meV per atom in nine of ten, but about one magnetic run in fifty ended in another state."}, "notes": ["A learned potential took the relaxation's first steps, and DFT finished it. No distortion of lower symmetry was looked for, except any that an order of spins or orbitals brings, so the crystal may be unstable against one.", "The values with spin–orbit coupling rest on a further run, with no atom moved. All the others leave it out. In our tests on six compounds, our DFT code and VASP differed by 0.01 eV per atom on average in the coupling's effect on the formation energy.", "The hull is built from a list of measured and predicted phases of these elements, in the same method. Most of those were relaxed by a learned potential and then loosely by DFT, which in a few left the potential's cell as it was.", "Without spin–orbit coupling, which lowers free atoms of Tl, Pb, Bi and Po, the cohesive energy is too high.", "The formation energy leaves out zero-point energy, which matters with so much hydrogen.", "A label such as H1 counts that element's sites, in the structure's order.", "The formation energy is relative to bcc K, hcp Tl, α-rhombohedral B and H₂ molecules.", "Our list of phases has no other structure of this formula, so none was compared.", "The gap in r²SCAN is typically 20 to 30% too narrow, by our tests.", "With spin–orbit coupling a gap in r²SCAN is usually too narrow, so it needn't be nearer the real one than the gap without."], "structure": {"cell": {"a": 4.803, "c": 22.448}, "sites": [["K", "3a", 0, 0, 0], ["Tl", "3b", 0, 0, 0.5], ["B", "6c", 0, 0, 0.2541], ["H", "6c", 0, 0, 0.3087], ["H", "18h", 0.1386, 0.8614, 0.7645]], "relaxed_in": "r²SCAN", "before_relaxation": {"source": "a calculated one, made by putting other elements into a structure from the Materials Project or the Crystallography Open Database and relaxing it with the learned potential PET-OMat", "space_group": "R-3m", "cell": {"a": 4.802, "c": 23.355}, "sites": [["K", "3a", 0, 0, 0], ["Tl", "3b", 0, 0, 0.5], ["B", "6c", 0, 0, 0.2531], ["H", "6c", 0, 0, 0.3058], ["H", "18h", 0.1397, 0.8603, 0.7646]]}}, "values": {"formation_energy_eV_per_atom": -0.267, "energy_above_hull_meV_per_atom": 3, "cohesive_energy_eV_per_atom": 3.1, "band_gap_eV": 4.77, "gap_is_direct": false, "least_direct_gap_eV": 5.08, "density_g_per_cm3": 3.03, "volume_Å3_per_atom": 12.46, "magnetic_order": "none", "formation_energy_with_spin_orbit_eV_per_atom": -0.252, "band_gap_with_spin_orbit_eV": 4.48, "least_direct_gap_with_spin_orbit_eV": 4.6, "dimensions_of_bonding": 3, "is_polar": false, "nearest_neighbours_Å": {"B–H": 1.22, "K–H": 2.73, "Tl–H": 2.87}, "neighbours": {"K": "12 H (6 at 2.73 and 6 at 2.83 Å)", "Tl": "12 H at 2.87 Å", "B": "4 H (1 at 1.22 and 3 at 1.23 Å)", "H1": "1 B at 1.22 Å and 3 K at 2.83 Å", "H2": "1 B at 1.23 Å, 1 K at 2.73 Å and 2 Tl at 2.87 Å"}, "lowest_mixture_of_other_formulas": [{"formula": "KBH4", "space_group": "P4_2/nmc", "share_of_atoms": 0.5, "formation_energy_eV_per_atom": -0.455, "structure_is_from": "the Materials Project"}, {"formula": "H2", "share_of_atoms": 0.25}, {"formula": "Tl2B12H12", "space_group": "Fm-3", "share_of_atoms": 0.181, "formation_energy_eV_per_atom": -0.24, "structure_is_from": "the Materials Project"}, {"formula": "Tl", "share_of_atoms": 0.069}], "energy_above_that_mixture_meV_per_atom": 3}, "notes_on_the_results": {"notes": ["Through its 12 H, Tl shares edges with 6 Tl and 6 B. Through its 4 H, B shares edges with 3 Tl. That count leaves out K.", "No moments survive from a start with parallel spins.", "The band gap is indirect, from the zone-boundary point k = (0, 0, 1.5) to the zone-boundary point k = (0, 0.5, 1). The least direct gap lies at the zone-boundary point k = (0, 0, 1.5). Here k is in the reciprocal axes of the conventional cell."]}, "run_times": {"relaxation_and_ground_state": ["The learned potential PET-MAD, first guess at the structure, which DFT may not use (12 atoms): 17 s on 4 vCPUs (AMD EPYC).", "Our DFT code, r²SCAN single point, 2 runs (12 atoms): 5 s (49 k-points) and 8 s (64 k-points, spin-polarised) on 4 vCPUs (Intel Xeon).", "Our DFT code, r²SCAN relaxation (12 atoms, 64 k-points, 7 steps): 10 s on 4 vCPUs (Intel Xeon).", "Our DFT code, r²SCAN relaxation (12 atoms, 256 k-points, 2 steps): 4 s on 16 vCPUs (Intel Xeon).", "Our DFT code, r²SCAN single point with band energies, 2 runs (12 atoms, 64 k-points): 5 s (bands at 9 k-points) and 8 s (bands at 48 k-points) on 4 vCPUs (Intel Xeon).", "Our DFT code, r²SCAN+SOC single point with band energies (12 atoms, 49 k-points, bands at 9 k-points): 9 s on 4 vCPUs (Intel Xeon).", "Our DFT code, r²SCAN+SOC single point with band energies (12 atoms, 49 k-points, with a search for the band edges over many further k-points): 6 s on 16 vCPUs (Intel Xeon).", "Together these used 6.8 vCPU-minutes."]}}